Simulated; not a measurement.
{"formula": "KNa2PrCl6", "space_group": "R3", "property": "band gap", "method": {"name": "HSE06, without phonons or spin–orbit coupling", "program": "our DFT code"}, "notes": ["HSE06's band edges were sought on its k-mesh, at points where the ground state's bands lie at or near their edges, and where its own levels pointed to a narrower gap. So a place that symmetry doesn't fix is usually taken from those bands, and is only rough.", "Real 4f levels can lie within the gap, and absorb light below it.", "Coordinates of k are in the reciprocal axes of the conventional cell.", "The remaining notes are on the crystal's structure and ground state.", "Pr is calculated as trivalent, with its 4f electrons held in the core, so their moment and levels are left out. Its PAW file is pslibrary's, regenerated with an added f projector that was set by agreement with VASP."], "values": {"band_gap_eV": 6.5, "gap_type": "direct", "valence_top_at": "near k = (0.4, −0.39, 0.26)", "conduction_bottom_at": "near k = (0.4, −0.39, 0.26)", "least_direct_gap_eV": 6.5}, "structure": {"cell": {"a": 7.167, "c": 19.098}, "sites": [["K", "3a", 0, 0, 0], ["Na", "3a", 0, 0, 0.206], ["Na", "3a", 0, 0, 0.7151], ["Pr", "3a", 0, 0, 0.5158], ["Cl", "9b", -0.0034, 0.3152, 0.1171], ["Cl", "9b", 0.0741, 0.7198, 0.2798]], "relaxed_in": "r²SCAN+rVV10", "starting_structure": "a calculated one from the Alexandria database"}, "ground_state": {"method": "r²SCAN+rVV10", "program": "our DFT code", "energy_above_hull_meV_per_atom": 63, "band_gap_eV": 5.6, "magnetic_order_without_4f_moments": "none"}, "notes_on_the_results": {"notes": ["The valence bands are as high at the zone-boundary point k = (0, 0.5, 1), to within 0.01 eV.", "The conduction bands are as low at a point near k = (0.22, 0.33, 0.39), to within 0.01 eV."], "on_the_method": {"known_error": "In our tests on 19 halides to which it gave over 6 eV, HSE06 was 2 eV narrower than the measured gap on average."}}, "run_times": {"this_property": ["Our DFT code, HSE06 single point with band energies (10 atoms, 25 k-points, bands at 5 k-points): 45 s on 16 vCPUs (AMD EPYC)."]}}